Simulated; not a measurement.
{"formula": "NaRhF6", "space_group": "C2/m", "property": "magnetic ground state among collinear orders", "method": {"name": "r²SCAN", "program": "dft", "known_error": "On insulators without a U in our tests, it told rightly whether a magnet has a net moment or is an antiferromagnet in 124 of 135, missed measured ordered moments by 0.4 μB on average, and gave an order to 9 of 22 that really have none. Its competing phases and elements may have used any of our builds. Put on one zero, their energies agreed within 0.13 meV per atom in nine of ten, but about one magnetic run in fifty ended in another state."}, "notes": ["The moments are spins alone, and a site's is that within a sphere whose radius is about 0.4 of its atom's shortest bond. That holds only a third to three quarters of a 4d or 5d ion's spin.", "A label such as F2 counts that element's sites, in the structure's order."], "caution": "Some of these results are doubtful; see the notes after them.", "values": {"magnetic_order": "ferromagnetic", "kind_of_order_is_decided_in_this_method": false, "net_moment_μB_per_formula_unit": 2.0, "magnetisation_T": 0.19, "site_moments_μB": {"Rh": 1.01, "F2": 0.12, "F1": 0.09}, "list_of_orders_from_another_structure_or_filling": [{"order": "spins opposed in 7/12 of the Rh–Rh pairs at 5.83 Å", "energy_meV_per_magnetic_atom": -71}, {"order": "spins opposed in 2/3 of the Rh–Rh pairs at 5.83 Å", "energy_meV_per_magnetic_atom": -43}, {"order": "spins opposed in half of the Rh–Rh pairs at 5.83 Å", "energy_meV_per_magnetic_atom": -10.9}, {"order": "parallel spins", "energy_meV_per_magnetic_atom": 0}]}, "structure": {"cell": {"a": 9.351, "b": 5.889, "c": 5.469, "beta": 123.97}, "sites": [["Na", "2a", 0, 0, 0], ["Rh", "2d", 0, 0.5, 0.5], ["F", "4i", 0.2747, 0, 0.4122], ["F", "8j", 0.0627, 0.2744, 0.7801]], "relaxed_in": "r²SCAN", "starting_structure": "a calculated one from the Open Quantum Materials Database"}, "ground_state": {"method": "r²SCAN", "program": "dft", "energy_above_hull_meV_per_atom": 6}, "notes_on_the_results": {"notes": ["By their coarse meshes of k-points, the list's energies can be several meV off.", "The crystal's relaxation began in space group Fm-3m with 8 atoms in the primitive cell, and didn't keep that symmetry.", "The crystal lies 6 meV per atom above another structure of this formula, one built by analogy with a form of LiRhF₆, in space group R-3.", "The magnetic order is undecided, since the lowest states are too close to rank with confidence. One of them has opposed spins and no net moment, and the values are for another.", "This is the lowest state found from nine collinear starts. The list's distances and energies, per Rh, are from rougher runs with fewer k-points, on the structure to which parallel spins first relaxed. With the two compared states relaxed and with the full k-points, the best other state lies 0.8 meV per Rh higher. The gap depends on the order: in r²SCAN and on the same k-points, another state, with opposed spins and no net moment, has a gap that is 0.15 eV wider. The list leaves out the state without moments, which lies at +535.", "Parallel spins gain 156 meV per Rh on leaving the crystal's symmetry, under which the electrons share a degenerate level's orbitals equally. That comes from filling some of those orbitals rather than others, together with the distortion, and mostly from the filling if the atoms hardly move.", "The list is from before parallel spins gained 156 meV per Rh, so its differences hold much of that gain, and aren't couplings of the spins.", "Without a U, the gap in r²SCAN of a compound with moments on an open d shell can be several times too narrow.", "The ground state leaves out spin–orbit coupling, which is strong on Rh, and can change or remove the moments, and with them the order and any gap."]}}